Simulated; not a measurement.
{"formula": "HfMnAs", "space_group": "Pnma", "property": "magnetic ground state among collinear orders", "method": {"name": "r²SCAN", "program": "dft", "known_error": "On metals of V to Ni other than oxides and halides in our tests, it told rightly whether a magnet has a net moment or is an antiferromagnet in 82 of 96, made strong magnets' net moments 14% too large on average, and gave moments to 13 of 22 that have no magnetic order. Its competing phases and elements may have used any of our builds. Put on one zero, their energies agreed within 0.13 meV per atom in nine of ten, but about one magnetic run in fifty ended in another state."}, "notes": ["The moments are spins alone, and a site's is that within a sphere whose radius is about 0.4 of its atom's shortest bond.", "The values with spin–orbit coupling rest on a further run, with no atom moved and the spins started along c. All the others leave it out.", "Plain r²SCAN's moments in the antiferromagnetic metals that we tested were about right where the measured ones are large, but 1 to 2 μB too high where those are about 2 μB or less. Plain r²SCAN also gives moments, small or large, to many metals that have no magnetic order."], "caution": "Some of these results are doubtful; see the notes after them.", "values": {"magnetic_order": "antiferromagnetic", "kind_of_order_is_decided_in_this_method": true, "net_moment_μB_per_formula_unit": 0.0, "site_moments_μB": {"Mn": [2.92, -2.92]}, "with_spin_orbit": {"sizes_of_spin_moments_μB": {"Mn": 2.92}}, "without_it_on_the_same_k_points": {"sizes_of_spin_moments_μB": {"Mn": 2.92}}, "list_of_orders": [{"order": "the ground state's order (spins opposed in none of the Mn–Mn pairs at 2.72 Å and all at 4.42 Å)", "energy_meV_per_magnetic_atom": -4.1}, {"order": "parallel spins", "energy_meV_per_magnetic_atom": 0}, {"order": "spins opposed in none of the Mn–Mn pairs at 2.72 Å and half at 4.42 Å", "energy_meV_per_magnetic_atom": 28}, {"order": "spins opposed in half of the Mn–Mn pairs at 2.72 Å and half at 4.42 Å", "energy_meV_per_magnetic_atom": 56}, {"order": "spins opposed in all of the Mn–Mn pairs at 2.72 Å and half at 4.42 Å", "energy_meV_per_magnetic_atom": 107}]}, "structure": {"cell": {"a": 6.587, "b": 3.699, "c": 7.849}, "sites": [["Hf", "4c", 0.039, 0.25, 0.1697], ["Mn", "4c", 0.1365, 0.25, 0.5603], ["As", "4c", 0.2613, 0.25, 0.8668]], "relaxed_in": "r²SCAN", "starting_structure": "a calculated one, made by putting other elements into a structure from the Materials Project or the Crystallography Open Database and relaxing it with the learned potential PET-OMat"}, "ground_state": {"method": "r²SCAN", "program": "dft", "energy_above_hull_meV_per_atom": 5}, "notes_on_the_results": {"notes": ["By their coarse meshes of k-points, the list's energies can be several meV off.", "Spins are parallel out to 3.70 Å, and opposed in all of the Mn–Mn pairs at 4.44 Å and in all at 4.59 Å. The spins form (100) layers 1.5 to 1.8 Å apart, two up and two down.", "This is the lowest state found from 19 collinear starts. The list's distances and energies, per Mn, are from rougher runs with fewer k-points, on the structure relaxed from parallel spins. With the two compared states relaxed and with the full k-points, this state lies 14.6 meV per Mn below parallel spins. The list leaves out further states, from +84 up.", "This order ends lower than in the list, after a relaxation that shifts atoms by up to 0.05 Å."]}}